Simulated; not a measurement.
{"formula": "Mg6Ge2Si", "space_group": "Immm", "property": "phonon spectrum", "method": {"name": "harmonic phonons by finite displacements in r²SCAN", "program": "The DFT code for the forces and phonopy 4.13 for the dynamical matrices, with our own scripts for the force constants, their interpolation and the sums", "known_error": "In our tests of r²SCAN on insulators without moments, the highest optical frequency at Γ, without any longitudinal shift, was typically 1.3% from the measured one (91 crystals) and the entropy at 298 K 1.2% (62), with nine in ten within about 6 and 4%, but one soft polar mode was 30% too low. Those tests had phonopy's usual interpolation, and not this one, which hasn't been tested against measurement. It's least sure for the softest sound waves, which it can make too stiff or too soft, and so for the displacements, above all in layers, chains or molecules."}, "notes": ["The force constants are from frozen waves at 5 distinct wavevectors, on a superlattice that is at least 8 Å across.", "The LO–TO splitting is from Born charges and ε∞ found by perturbation theory with r²SCAN.", "The optical frequencies at Γ are without the shift of the longitudinal modes.", "On a superlattice under 10 Å across the displacements may be off by 5% or more, since it has few of the long waves on which they rest.", "The sums over the modes are given whether or not the crystal survives to each temperature, and leave out anharmonicity and thermal expansion.", "An instability between the calculated wavevectors could be missed, as could a weak one to a uniform strain.", "The Debye temperature is that of a Debye spectrum with the same mean frequency, and can lie far from the usual one, which rests on the sound waves.", "Wavevectors q are in the reciprocal axes of the conventional cell."], "caution": "The crystal's structure or ground state is in some doubt; see the notes after the results.", "structure": {"cell": {"a": 4.495, "b": 6.357, "c": 13.485}, "sites": [["Mg", "4g", 0, 0.2509, 0], ["Mg", "8l", 0, 0.2495, 0.3338], ["Ge", "4i", 0, 0, 0.1667], ["Si", "2c", 0.5, 0.5, 0]], "relaxed_in": "r²SCAN", "starting_structure": "a calculated one from the Materials Project"}, "values": {"has_imaginary_modes": false, "highest_frequency_cm-1": 344, "optical_frequencies_at_gamma_cm-1": [121, 131, 142, 152, 159, 169, 178, 184, 184, 194, 210, 216, 236, 242, 252, 258, 263, 263, 263, 277, 288, 291, 306, 317], "highest_longitudinal_frequency_at_gamma_cm-1": 332, "frequencies_at_zone_boundary_cm-1": {"q = (0, 0, 1)": [86, 86, 95, 97, 128, 128, 152, 155, 160, 160, 173, 186, 203, 232, 233, 234, 234, 235, 242, 244, 257, 273, 288, 293, 294, 337, 344], "q = (0, 1/2, 1/2)": [87, 91, 100, 101, 113, 115, 143, 176, 190, 201, 203, 212, 216, 219, 221, 226, 226, 240, 249, 252, 255, 258, 290, 291, 293, 295, 334], "q = (1/2, 1/2, 0)": [100, 100, 127, 131, 143, 148, 160, 172, 173, 174, 190, 196, 204, 226, 226, 227, 228, 230, 233, 252, 273, 274, 290, 293, 295, 300, 309], "q = (1/2, 0, 1/2)": [116, 119, 121, 128, 144, 149, 155, 158, 160, 160, 180, 186, 186, 188, 207, 209, 226, 240, 246, 260, 269, 276, 297, 298, 298, 324, 344]}, "dispersion_cm-1": {"(ζ, 0, 0)": {"ζ = 0": [0, 0, 0, 121, 131, 142, 154, 159, 169, 178, 184, 184, 194, 210, 216, 242, 252, 258, 262, 263, 263, 263, 277, 287, 306, 317, 320], "ζ = 1/2*": [116, 117, 122, 128, 142, 143, 158, 162, 163, 165, 169, 176, 182, 202, 209, 217, 228, 237, 241, 261, 262, 280, 291, 298, 312, 330, 331], "ζ = 1": [86, 86, 95, 97, 128, 128, 152, 155, 160, 160, 173, 186, 203, 232, 233, 234, 234, 235, 242, 244, 257, 273, 288, 293, 294, 337, 344]}, "(0, ζ, 0)": {"ζ = 0": [0, 0, 0, 121, 131, 142, 152, 159, 169, 178, 184, 184, 194, 210, 235, 236, 242, 252, 258, 263, 263, 263, 277, 291, 306, 317, 324], "ζ = 1/2*": [85, 89, 93, 107, 108, 116, 147, 182, 191, 205, 210, 212, 213, 215, 216, 228, 230, 233, 248, 251, 258, 259, 282, 290, 293, 303, 333], "ζ = 1": [86, 86, 95, 97, 128, 128, 152, 155, 160, 160, 173, 186, 203, 232, 233, 234, 234, 235, 242, 244, 257, 273, 288, 293, 294, 337, 344]}, "(0, 0, ζ)": {"ζ = 0": [0, 0, 0, 121, 131, 142, 152, 159, 169, 178, 184, 184, 202, 210, 216, 236, 252, 254, 258, 263, 263, 263, 287, 291, 299, 306, 332], "ζ = 1/2*": [48, 51, 74, 114, 119, 147, 148, 152, 162, 166, 188, 193, 203, 209, 224, 236, 238, 254, 254, 254, 257, 268, 288, 292, 292, 328, 335], "ζ = 1": [86, 86, 95, 97, 128, 128, 152, 155, 160, 160, 173, 186, 203, 232, 233, 234, 234, 235, 242, 244, 257, 273, 288, 293, 294, 337, 344]}}, "density_of_states": {"bin_width_cm-1": 20, "percent_of_modes": [0, 0, 1, 1, 3, 7, 8, 6, 10, 10, 9, 10, 9, 8, 8, 6, 4, 0]}, "mean_frequency_cm-1": 208, "mean_frequency_by_element_cm-1": {"Mg": 219, "Ge": 151, "Si": 253}, "debye_temperature_of_the_mean_frequency_K": 399, "widest_gap_cm-1": 0, "zero_point_energy_meV_per_atom": 38.7, "vibrational_free_energy_meV_per_atom": {"50 K": 38, "100 K": 36, "200 K": 23, "298 K": -1, "600 K": -116, "1000 K": -328}, "vibrational_entropy_J_per_K_mol_atoms": {"50 K": 1.4, "100 K": 7.1, "200 K": 18.9, "298 K": 27.6, "600 K": 44.2, "1000 K": 56.8}, "isochoric_heat_capacity_J_per_K_mol_atoms": {"50 K": 4.0, "100 K": 12.8, "200 K": 20.5, "298 K": 22.8, "600 K": 24.4, "1000 K": 24.7}, "isochoric_specific_heat_at_298_K_J_per_g_K": 0.643, "mean_on_site_force_constant_N_per_m": {"Mg": 74, "Ge": 111, "Si": 114}, "rms_displacement_along_one_axis_at_298_K_Å": {"Mg": 0.098, "Ge": 0.083, "Si": 0.083}, "rms_displacement_along_one_axis_at_0_K_Å": {"Mg": 0.059, "Ge": 0.042, "Si": 0.052}, "rms_displacement_by_axis_at_298_K_Å": {"Mg": {"a": 0.099, "b": 0.098, "c": 0.098}, "Ge": {"a": 0.084, "b": 0.083, "c": 0.082}, "Si": {"a": 0.084, "b": 0.083, "c": 0.082}}}, "ground_state": {"method": "r²SCAN", "program": "dft", "energy_above_hull_meV_per_atom": 0, "magnetic_order": "none"}, "notes_on_the_results": {"notes": ["For the interpolation, each force constant, apart from the dipoles' part, which is summed by Ewald's method, is shared among its pair's periodic images, with weights that fall as the seventh power of their distance, and the shares are then adjusted to meet Born and Huang's conditions of rotational invariance and zero stress. That leaves the modes at the superlattice's own wavevectors as they were calculated.", "The zone's boundary is listed only where a wave doubles the cell. The softest mode there has 56% of its kinetic energy on Ge and 44% on Mg, and moves the atoms mostly along b.", "The spectrum has no gap wider than 6 cm⁻¹.", "The dispersion's lines are in the reciprocal axes of the conventional cell, and run from Γ up to the wave that doubles the primitive cell. A point with * is interpolated, which is least sure for the lowest branches, and can make a real mode imaginary, or an imaginary one real. At ζ = 0 the longitudinal modes have their shift for that direction. On a superlattice under 10 Å across, a low mode with * can be off by half or more, as one was in our test of HfVGe.", "The remaining notes are on the crystal's structure and ground state.", "In r²SCAN, a gap as narrow as this crystal's is often half the real one, or less."]}, "run_times": {"this_property": ["r²SCAN single point (9 atoms, 384 k-points): 22 s on 4 vCPUs (AMD EPYC).", "r²SCAN single point, 42 runs: from 14 s (9 atoms, 384 k-points) to 55 s (18 atoms, 192 k-points) on 16 vCPUs, summing to 19 min.", "r²SCAN DFPT permittivity and Born charges with their ground state (9 atoms, 192 k-points, further k-points of its own for the field's response): 37 s on 16 vCPUs (AMD EPYC).", "phonopy, phonon spectrum and thermal properties from given force constants (9 atoms): 4 s on 4 vCPUs (AMD EPYC).", "phonopy, phonon spectrum and thermal properties from given force constants (9 atoms): 15 s on 1 vCPU (Intel Xeon).", "phonopy, phonon density of states from given force constants (9 atoms): 6 s on 1 vCPU (Intel Xeon).", "phonopy, phonon dispersion from given force constants (9 atoms): 1 s on 1 vCPU (Intel Xeon).", "Together these used 5.3 vCPU-hours."]}}